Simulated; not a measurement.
{"formula": "AgSeS", "space_group": "P2/m", "property": "Bader charges", "method": {"name": "r²SCAN, with Bader's analysis of the density", "program": "our DFT code", "known_error": "In our tests on over 100 crystals, our DFT code's and VASP's mean charges of an element differed by 0.01 e in the median, and by about 0.3 e at most, in perchlorates, where our DFT code's match a calculation with all the electrons."}, "notes": ["A Bader charge is not an oxidation state: in a salt it's usually smaller, and in an alloy it also counts how the atoms share the space.", "Our own script averages the atoms' charges, and gives any maximum of the density on a bond between two like atoms of a non-metal or metalloid to those atoms.", "Electrons between the atoms, as in an electride, count as an atom's unless the density has a maximum there."], "caution": "The crystal's structure or ground state is in some doubt; see the notes after the results.", "values": {"mean_charges_e": {"Ag": 0.46, "Se": -0.18, "S": -0.28}, "mean_basin_volumes_Å3": {"Ag": 18.7, "Se": 26.4, "S": 24.3}}, "structure": {"cell": {"a": 5.354, "b": 4.086, "c": 6.726, "beta": 109.33}, "sites": [["Ag", "1a", 0, 0, 0], ["Ag", "1h", 0.5, 0.5, 0.5], ["Se", "2m", 0.1585, 0, 0.4191], ["S", "2n", 0.3589, 0.5, 0.0682]], "relaxed_in": "r²SCAN", "starting_structure": "a calculated one from the Alexandria database"}, "ground_state": {"method": "r²SCAN", "program": "our DFT code", "energy_above_hull_meV_per_atom": 43, "magnetic_order": "none"}, "notes_on_the_results": {"notes": ["The remaining notes are on the crystal's structure and ground state.", "Another structure of this formula, one from Alexandria in space group P2/m too but with its atoms arranged differently, lies 28 meV per atom below the crystal."]}, "run_times": {"this_property": ["Our DFT code, r²SCAN single point with Bader charges (6 atoms, 630 k-points): 41 s on 4 vCPUs (Intel Xeon)."]}}